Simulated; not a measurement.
{"formula": "La2Ge", "space_group": "Pnma", "property": "a calculation that gave no result", "of": {"calculation": "the spins' linear response", "settings": {"transition": "Curie", "functional": "r2SCAN"}}, "method": {"name": "the spins' linear response, for the crystal as relaxed in r²SCAN", "program": "dft"}, "notes": ["The remaining notes are on the crystal's structure and ground state.", "r²SCAN can give a metal moments that are too large, or that the real one lacks, and can choose the wrong order."], "caution": "The crystal's structure or ground state is in some doubt; see the notes after the results.", "structure": {"cell": {"a": 8.279, "b": 4.219, "c": 10.836}, "sites": [["La", "4c", 0.0513, 0.25, 0.1871], ["La", "4c", 0.3172, 0.25, 0.9601], ["Ge", "4c", 0.1555, 0.25, 0.6767]], "relaxed_in": "r²SCAN", "starting_structure": "a calculated one from the Alexandria database"}, "ground_state": {"method": "r²SCAN", "program": "dft", "energy_above_hull_meV_per_atom": 34, "magnetic_order": "ferromagnetic", "kind_of_order_is_decided_in_this_method": false}, "notes_on_the_results": {"notes": ["The calculation in r²SCAN gave no ordering temperature. The response couldn't be completed, as happens where a moment dies on the finer mesh or the state is unstable, so there are no values.", "The remaining notes are on the crystal's structure and ground state.", "The magnetic order is undecided, since a rougher run with opposed spins, which are slight within the atomic spheres, ended near or below parallel spins and wasn't followed up."]}, "run_times": {"this_calculation": ["r²SCAN single point (12 atoms, 40 k-points, spin-polarised, light settings): 50 s on 4 vCPUs (Intel Xeon).", "r²SCAN single point with exchange couplings, stopped by an error (12 atoms, 216 k-points, spin-polarised): 3.7 min on 16 vCPUs (Intel Xeon).", "Together these used 63 vCPU-minutes."]}}